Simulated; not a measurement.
{"formula": "AlSnIrO6", "space_group": "P-31c", "property": "band gap", "method": {"name": "HSE06, without phonons or spin–orbit coupling", "program": "dft", "known_error": "In our one test on a magnet of a 4d or 5d metal HSE06's gap was about 2 eV wider than the measured one, and in 44 magnetic insulators of 3d metals it missed by 0.7 eV on average."}, "notes": ["HSE06's band edges were sought on its k-mesh, at points where the ground state's bands lie at or near their edges, and where its own levels pointed to a narrower gap. So a place that symmetry doesn't fix is usually taken from those bands, and is only rough.", "HSE06 with spin–orbit coupling isn't set up here for magnets.", "Spin–orbit coupling, which is left out, may change this gap.", "An atomic sphere holds only a third to three quarters of a 4d or 5d ion's spin.", "Coordinates of k are in the reciprocal axes of the conventional cell.", "The remaining notes are on the crystal's structure and ground state.", "The magnetic orders were compared without spin–orbit coupling, which is strong on Ir, and can change which is lowest.", "r²SCAN can choose the wrong magnetic order, or give one to a crystal that really has none."], "caution": "Some of these results are doubtful; see the notes after them.", "structure": {"cell": {"a": 4.972, "c": 8.804}, "sites": [["Al", "2c", "1/3", "2/3", 0.25], ["Sn", "2b", 0, 0, 0], ["Ir", "2d", "2/3", "1/3", 0.25], ["O", "12i", 0.0107, 0.3532, 0.1328]], "relaxed_in": "r²SCAN", "starting_structure": "a calculated one from the Alexandria database"}, "values": {"band_gap_eV": 0.99, "gap_type": "indirect, but nearly direct", "valence_top_at": "near k = (0.11, −0.06, 0.11)", "conduction_bottom_at": "Γ", "least_direct_gap_eV": 1.0, "least_direct_gap_at": "Γ", "band_gap_with_spin_orbit_eV": null, "sizes_of_the_largest_moments_within_atomic_spheres_μB": {"Ir": 0.87, "O": 0.13}}, "ground_state": {"method": "r²SCAN", "program": "dft", "energy_above_hull_meV_per_atom": 84, "band_gap_eV": 0.22, "band_gap_with_spin_orbit_eV": 0.0, "magnetic_order": "antiferromagnetic"}, "notes_on_the_results": {"notes": ["At their nearest, the two edges' k-points lie 0.16 Å⁻¹ apart.", "HSE06's state is the lower of two that were found with the d or f orbitals filled differently, by 11 meV per atom.", "HSE06 can hold up moments and open a false gap in a compound of a 4d or 5d metal that is really a metal, as many ruthenates and molybdates are.", "The remaining notes are on the crystal's structure and ground state.", "By the formula's charges, its Ir has four 5d electrons, and in an octahedron spin–orbit coupling usually leaves such an ion with no moment (J = 0). So the real crystal may well have no moments on Ir, and no order of them. In our tests K₂OsBr₆ and Ba₂YIrO₆ kept their moments even with the coupling, though both are really non-magnetic (Warzanowski et al., doi:10.1103/PhysRevB.108.125120, 2023; and Hammerath et al., arXiv:1707.06027, 2017)."]}, "run_times": {"this_property": ["HSE06 single point with band energies (18 atoms, 48 k-points, bands at 9 k-points, spin-polarised): 4.2 min on 16 vCPUs (AMD EPYC).", "PBEsol+U single point, 2 runs (18 atoms, 18 k-points, spin-polarised): 10 to 27 s each on 4 vCPUs (AMD EPYC).", "PBEsol+U search for the lowest filling of the orbitals (18 atoms, 18 k-points, spin-polarised, light settings): 1.7 min on 4 vCPUs (AMD EPYC).", "PBEsol+U single point, 4 runs (18 atoms, 18 k-points, spin-polarised): 10 to 17 s each on 4 vCPUs (AMD EPYC), summing to 55 s.", "HSE06 single point with band energies, 2 runs (18 atoms, 48 k-points, bands at 9 k-points, spin-polarised): 90 s to 1.8 min each on 16 vCPUs (AMD EPYC).", "Together these used 2.2 vCPU-hours."]}}